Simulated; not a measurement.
{"film": "amorphous SiOₓ with x = 1.75", "guest": "Mg", "method": "Plane-wave PAW DFT in our DFT code, at Γ, in fixed periodic cells with one added atom of the guest. Many starts were proposed by a learned potential, and r²SCAN found every structure here, with a cutoff of 330 eV, coarse grids and a held total spin. Energies are single points at those structures, with a free spin and the program's search for lower electronic states, in r²SCAN, r²SCAN+rVV10 and PBEsol at 570 eV, and in HSE06 and DD-PBE0 at 510 eV. (The cutoffs are smooth, and the program's warnings quote their upper ends, 10% higher.) Another method may prefer another site, spin or path than r²SCAN's. DD-PBE0 is PBE0 with 1/ε∞ of exact exchange, here 0.43. A full shell with a wide gap was tested for a magnetic state only in r²SCAN. There is no spin–orbit coupling, and no thermal or zero-point term. A cell's highest filled and lowest empty Kohn–Sham levels are given where they lie at the guest, shifted for its images, which can put them outside the gap.", "cells": "The film is modelled by 5 periodic cells, with no surface, which were chosen from 12 for a low energy and a wide gap. Each was built from chosen groups, with no dangling bond, by Wooten, Winer and Weaire's bond switching on our own rough springs, at a chosen 2.2 g/cm³, so its chemistry is assumed, and a deposited film has more defects. The learned potential PET-MAD-S 1.6 then relaxed each, with or without a brief anneal, and kept whichever of 30 or more local disturbances lowered it, and r²SCAN+rVV10 relaxed it to zero stress. This record uses 2 of them.", "check_against_measurements": "We found no measured energy of solution or charge level to check these against. Ten ions' bonds in silica, two silicate glasses and As₂Se₃ were a mean of 3.7% from those in X-ray absorption, and mostly too long, which missed our mark of 3%. The measured ions have compensating charges nearby, which these lack, and six are in a glass of another composition.", "known_errors": "Cells scatter by a median 0.14 eV, and in 10 trials another seed's first search moved the stablest energy by a mean of 0.15 eV (each about 6% of a typical one), and at worst by 0.65 eV. In cells four times as large, 9 energies at charge +1 moved by a mean of 0.02 eV (about 1%), 16 at +2 by 0.10 eV (2%), and 10 at higher charges by 0.25 eV (5%), and at worst by 0.53 eV. About a tenth of charged sites have a potential that is centred away from the guest, and can be further off. VASP's r²SCAN, at the same structures, differed from 21 energies of solution by a mean of 0.04 eV (1.5%). A search twice as hard found a site over 0.1 eV lower for 16 of 81 charges, and ended that much higher for 3. Real films have rarer and deeper sites, and other defects, than a few small cells do, and their density may differ.", "film_alone": {"atoms_in_a_cell": {"Si": 40, "O": 70}, "density_g_per_cm3": 2.28, "r²SCAN_permittivity_at_Γ_as_a_median_of_three_cells": {"static": 4.16, "optical": 2.35}, "gap_at_Γ_eV": {"r²SCAN": 4.88, "r²SCAN+rVV10": 4.83, "PBEsol": 4.38, "HSE06": 5.78, "DD-PBE0": 8.06}}, "definitions": "An energy of solution is that of moving one atom from its own crystal (hcp Mg, relaxed in each semilocal method on a dense mesh), or from the vacuum, to the lowest site found in a cell. Any electrons go to or from the middle of that method's gap. A real contact sets another Fermi level, and each eV higher adds the charge × 1 eV, so a negative energy needn't mean that the metal dissolves. A charge is the whole cell's, and needn't be the guest's oxidation state. Its images are corrected by Kumagai and Oba's scheme. Charges from 0 to +2 were tried. A learned potential relaxed over 100 starts in a cell, in its voids and its bonds, and at each charge r²SCAN relaxed the lowest few and some others. The guest replaces no atom, so a slow reaction with the film could end lower. A charge has values only if r²SCAN leaves no loose electron, hole or spin in the film in at least half of the cells, though the film's own bonds may take up or give a pair of electrons. A level under 0 or over the gap lies in a band. Two of the film's atoms count as bonded up to 0.33 Å over their covalent radii's sum, unless both are Si, Ge, B or P and they share two or more N, O or C neighbours. A bond is listed as broken or made only if their distance also changes by over 0.5 Å, and a metal's contacts with metals, Si or Ge aren't listed.", "stablest_charge_at_mid-gap": {"r²SCAN": "0", "r²SCAN+rVV10": "0", "PBEsol": "0", "HSE06": "0", "DD-PBE0": "+2"}, "its_mean_energy_of_solution_eV": {"from_its_crystal": {"r²SCAN": 0.78, "r²SCAN+rVV10": 0.67, "PBEsol": 0.79}, "from_the_free_atom": {"r²SCAN": -0.93, "r²SCAN+rVV10": -1.14, "PBEsol": -0.92, "HSE06": -0.52, "DD-PBE0": -0.59}}, "mean_charge_levels_over_the_valence_edge_eV": {"r²SCAN": {"+2/0": 2.19}, "r²SCAN+rVV10": {"+2/0": 2.17}, "PBEsol": {"+2/0": 1.93}, "HSE06": {"+2/0": 2.76}, "DD-PBE0": {"+2/0": 4.13}}, "methods_agree_on": {"the_stablest_charge": false, "the_sign_from_its_crystal": true, "the_sign_from_the_free_atom": true}, "by_charge": {"0": {"mean_from_its_crystal_eV": {"r²SCAN": 0.78, "r²SCAN+rVV10": 0.67, "PBEsol": 0.79}, "mean_from_the_free_atom_eV": {"r²SCAN": -0.93, "r²SCAN+rVV10": -1.14, "PBEsol": -0.92, "HSE06": -0.52, "DD-PBE0": -0.39}, "r²SCAN_lowest_sites": {"cell 1": {"from_its_crystal_eV": 0.67, "film's_bonds_changed": {"broken": {"Si–O": 1}}, "neighbours_Å": "O 1.85, O 2.02, O 2.15, O 2.21, O 2.43", "cell's_moment_μB": 0, "highest_filled_level": {"over_the_film's_valence_edge_eV": 0.9, "share_on_the_guest": 0.01}, "atoms_within_3.6_Å_of_the_guest_xyz": "O -1.27 0.52 1.24; O 2.00 0.18 0.22; O 0.65 -1.61 1.27; O 0.99 -1.64 -1.10; O -0.03 2.39 -0.47; Si 2.10 -1.62 0.30; O -2.43 1.51 -1.12; Si -1.38 0.39 2.81; O -2.55 -1.73 -0.73; Si 3.10 1.24 -0.37; Si -1.54 2.85 -0.96; Si 0.26 -2.98 -1.69; Si 0.05 -2.19 2.67; Si 1.12 3.31 0.31"}, "cell 2": {"from_its_crystal_eV": 0.9, "film's_bonds_changed": {"broken": {"Si–O": 1}}, "neighbours_Å": "O 1.82, O 1.97, O 2.08, O 2.18", "cell's_moment_μB": 0, "highest_filled_level": {"over_the_film's_valence_edge_eV": 1.04, "share_on_the_guest": 0.01}, "atoms_within_3.6_Å_of_the_guest_xyz": "O 1.70 0.65 -0.13; O -1.69 0.80 0.61; O -0.54 -1.25 1.57; O -0.27 0.16 -2.15; Si -1.49 0.14 2.32; O -0.07 1.08 2.54; Si -0.49 -1.40 -2.68; O 0.75 -2.26 -2.08; Si 2.55 1.87 0.36; Si 0.36 -2.45 2.25; Si -2.80 1.83 0.02; Si 0.39 1.38 -3.12; O -1.89 -1.94 -2.11; O -2.54 1.95 -1.59"}}}, "+1": {"mean_from_its_crystal_eV": {"r²SCAN": 1.37, "r²SCAN+rVV10": 1.21, "PBEsol": 1.39}, "mean_from_the_free_atom_eV": {"r²SCAN": -0.34, "r²SCAN+rVV10": -0.6, "PBEsol": -0.32, "HSE06": -0.03, "DD-PBE0": -0.15}, "r²SCAN_lowest_sites": {"cell 1": {"from_its_crystal_eV": 1.36, "charge_correction_in_that_eV": 0.42, "film's_bonds_changed": "none", "neighbours_Å": "O 2.10, O 2.10, O 2.12, O 2.28", "cell's_moment_μB": 1.0, "guest's_Hirshfeld_moment_μB": 0.22, "atoms_within_3.6_Å_of_the_guest_xyz": "O -0.08 -2.09 0.23; O -1.38 1.49 0.56; O 2.11 -0.03 -0.19; O -0.46 -1.10 -1.94; Si -0.23 -2.63 -1.35; Si -0.57 2.46 1.75; Si 2.84 0.45 1.26; O -3.07 0.50 -1.04; Si -2.60 1.96 -0.46; Si -0.11 -2.80 1.75; O -0.94 -1.85 2.76; Si 3.14 -0.06 -1.55; O 2.45 -0.57 2.45; O -0.90 1.06 -3.26; O 2.21 -0.55 -2.77"}, "cell 2": {"from_its_crystal_eV": 1.38, "charge_correction_in_that_eV": 0.42, "film's_bonds_changed": "none", "neighbours_Å": "O 2.13, O 2.16", "cell's_moment_μB": 1.0, "guest's_Hirshfeld_moment_μB": 0.69, "highest_filled_level": {"over_the_film's_valence_edge_eV": 1.17, "share_on_the_guest": 0.68}, "lowest_empty_level": {"over_the_film's_valence_edge_eV": 3.04, "share_on_the_guest": 0.54}, "atoms_within_3.6_Å_of_the_guest_xyz": "O 0.36 -2.05 0.47; O 1.75 -0.73 -1.03; Si 1.63 -2.30 -0.55; O 1.26 2.73 1.29; O 0.75 0.77 3.12; O 2.08 1.28 -2.53; Si 2.75 -0.14 -2.23; Si -0.06 -3.24 1.55"}}}, "+2": {"mean_from_its_crystal_eV": {"r²SCAN": 1.29, "r²SCAN+rVV10": 1.16, "PBEsol": 1.3}, "mean_from_the_free_atom_eV": {"r²SCAN": -0.42, "r²SCAN+rVV10": -0.66, "PBEsol": -0.41, "HSE06": -0.26, "DD-PBE0": -0.59}, "r²SCAN_lowest_sites": {"cell 1": {"from_its_crystal_eV": 1.38, "charge_correction_in_that_eV": 1.54, "film's_bonds_changed": "none", "neighbours_Å": "O 2.06, O 2.06, O 2.10, O 2.11", "cell's_moment_μB": 0, "atoms_within_3.6_Å_of_the_guest_xyz": "O -0.43 -1.09 -1.69; O -0.04 -2.00 0.50; O 2.10 0.09 0.12; O -1.08 1.58 0.90; Si -0.21 -2.61 -1.07; O -2.88 0.49 -0.52; Si -2.45 2.00 -0.05; O -0.82 1.11 -2.89; Si 2.90 0.51 1.55; Si -0.60 -0.44 -3.25; O 2.23 -0.49 -2.44; Si -0.07 -2.72 2.02; Si 3.18 0.02 -1.24; Si -0.53 2.72 2.10; O -0.88 -1.74 3.02; O -1.80 2.85 -1.26"}, "cell 2": {"from_its_crystal_eV": 1.21, "charge_correction_in_that_eV": 1.51, "film's_bonds_changed": "none", "neighbours_Å": "O 1.98, O 2.00, O 2.09, O 2.10, O 2.26", "cell's_moment_μB": 0, "atoms_within_3.6_Å_of_the_guest_xyz": "O 0.42 1.92 0.30; O 0.41 -1.37 -1.40; O -1.86 0.02 0.96; O 0.19 -1.14 1.75; O -1.11 1.29 -1.49; Si -1.49 -1.32 1.89; Si -0.92 2.56 -0.48; Si -1.00 -2.12 -1.98; Si 2.08 -1.62 -1.71; Si -2.51 1.44 1.60; O -1.72 -2.76 -0.69; Si 1.62 2.66 1.19; O -1.79 -0.89 -2.67; O 2.00 1.55 2.26; O 1.91 1.53 -2.38; Si -1.52 0.69 -2.98; O -2.16 2.59 0.52; O 2.56 -2.36 -0.38"}}}}, "doubts": ["Some of these results are doubtful; see the notes after them."], "notes_on_the_results": {"doubts": ["No lower charge than the stablest was tried."]}, "run_times": ["the guest's starting places, by geometry alone, 2 runs: 18 s each on 4 vCPUs (Intel Xeon).", "relaxations with a learned potential, and not DFT, 12 runs (111 atoms): 6 to 26 s each on one shared H100.", "relaxations at each charge, in r²SCAN at the searches' cutoff, in our DFT code, 2 runs (111 atoms): 1,439 to 1,751 s each on 8 vCPUs (Intel Xeon).", "single points in r²SCAN, then r²SCAN+rVV10, then PBEsol, with the search for lower states, in our DFT code, 8 runs (110 to 111 atoms): 52 to 498 s each on 8 vCPUs (AMD EPYC, Intel Xeon).", "single points in HSE06, then DD-PBE0, with the search for lower states, in our DFT code, 2 runs (110 atoms): 16 to 18 s each on one H200.", "single points in HSE06, then DD-PBE0, with the search for lower states, in our DFT code, 6 runs (111 atoms): 14 to 33 s each on one H100.", "relaxations of the film with the guest taken out, in r²SCAN at the searches' cutoff, in our DFT code, 2 runs (110 atoms): 373 to 410 s each on 4 vCPUs (Intel Xeon).", "the free atom in r²SCAN, in our DFT code (1 atoms): 39 s on 8 vCPUs (AMD EPYC).", "the free atom in r²SCAN+rVV10, in our DFT code (1 atoms): 51 s on 8 vCPUs (AMD EPYC).", "the free atom in PBEsol, in our DFT code (1 atoms): 7 s on 8 vCPUs (AMD EPYC).", "the free atom in HSE06, in our DFT code (1 atoms): 27 s on 8 vCPUs (AMD EPYC).", "the free atom in DD-PBE0, in our DFT code (1 atoms): 38 s on 8 vCPUs (Intel Xeon).", "the guest's own crystal, relaxed in r²SCAN, in our DFT code (2 atoms): 18 s on 8 vCPUs (AMD EPYC).", "the guest's own crystal, relaxed in r²SCAN+rVV10, in our DFT code (2 atoms): 13 s on 8 vCPUs (AMD EPYC).", "the guest's own crystal, relaxed in PBEsol, in our DFT code (2 atoms): 9 s on 8 vCPUs (AMD EPYC)."]}